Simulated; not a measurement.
{"formula": "CrNiRh", "space_group": "Imm2", "property": "altermagnetism and spin splitting", "method": {"name": "r²SCAN", "program": "dft", "known_error": "Its classing of a given order agreed with a second analysis for all 137 antiferromagnets in our tests, so it is as sure as the calculated order and structure."}, "notes": ["The remaining notes are on the crystal's structure and ground state.", "r²SCAN puts the magnetic metals Cr, Fe and Co too low in energy beside many of their compounds, so one that has been made can seem unstable, most of all where that element is among its competing phases.", "r²SCAN can give a metal moments that are too large, or that the real one lacks, and can choose the wrong order.", "r²SCAN's large moments on Cr made several metals' volumes over 5% too large in our tests."], "structure": {"cell": {"a": 2.643, "b": 3.605, "c": 7.817}, "sites": [["Cr", "2a", 0, 0, 0], ["Ni", "2a", 0, 0, 0.3362], ["Rh", "2a", 0, 0, 0.6691]], "relaxed_in": "r²SCAN", "starting_structure": "a calculated one from the Alexandria database"}, "values": {"is_altermagnet": false, "largest_spin_moment_within_a_sphere_μB": 2.5}, "ground_state": {"method": "r²SCAN", "program": "dft", "energy_above_hull_meV_per_atom": 64, "magnetic_order": "antiferromagnetic"}, "notes_on_the_results": {"notes": ["In the calculated order, spins are opposed in all of the Cr–Cr pairs at 2.64 Å and in all at 3.60 Å. The real crystal's pattern can be another.", "It isn't an altermagnet, since a translation takes one spin's atoms to the other's, which makes the two spins' bands the same at every k-point. None of the orders that were searched is one."]}}